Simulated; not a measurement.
{"formula": "CaSnO3", "space_group": "Pnma", "property": "the elastic constants, and the bulk, shear and Young's moduli", "method": {"name": "small strains, starting from the crystal as relaxed in SCAN", "program": "VASP 6.6.1", "run_in": "SCAN", "as_run": ["VASP strained the relaxed crystal, in SCAN."], "in_general": "The cell is strained slightly along each independent direction, its atoms are relaxed, and the elastic constants are read from the stresses, in the ground state's own method and magnetic order. The moduli are Hill's means for a dense polycrystal at 0 K. They say how a perfect crystal gives at first, and nothing of when it yields or breaks. Our DFT code, VASP or ABINIT gives the forces and stresses, and our own scripts fit the constants to them. Outside our DFT code they also relax the atoms, and they correct VASP's stress for its cutoff."}, "notes": ["VASP strained the relaxed crystal, in SCAN."], "values": {"bulk_modulus_in_GPa": 167, "shear_modulus_in_GPa": 90, "Young's_modulus_in_GPa": 229}, "structure": {"cell": {"a": 5.675, "b": 7.887, "c": 5.502}, "sites": [["Ca", "4c", 0.0538, 0.25, 0.486], ["Sn", "4a", 0, 0, 0], ["O", "4c", 0.4605, 0.25, 0.604], ["O", "8d", 0.2005, 0.5545, 0.6968]], "relaxed_in": "SCAN", "starting_structure": "a measured one from the Crystallography Open Database"}, "notes_on_the_results": {"notes": ["Elastic constants in GPa (atoms relaxed under strains of about 1%, x along a and y in the plane of a and b): C₁₁ = 311, C₁₂ = 104, C₁₃ = 125, C₂₂ = 281, C₂₃ = 97.9, C₃₃ = 262, C₄₄ = 80.9, C₅₅ = 93.9, C₆₆ = 101.", "A polycrystal, by Hill's mean: bulk modulus 167 GPa, shear modulus 89.9 GPa, Young's modulus 229 GPa, Poisson's ratio 0.27."]}, "run_times": {"this_calculation": ["The learned potential PET-OMat, finite-difference Hessian to precondition DFT's relaxation, 7 runs (20 atoms): 11 to 13 s each on 4 vCPUs (AMD EPYC), summing to 84 s.", "VASP, SCAN relaxation in a fixed cell for the elastic constants, 7 runs (20 atoms, 72 k-points): from 7.3 min (2 steps) to 42 min (9 steps) on 16 vCPUs (AMD EPYC), summing to 2.8 h.", "Together these used 45 vCPU-hours."]}}